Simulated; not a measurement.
{"formula": "AgBiSn2S4", "space_group": "P2/m", "property": "band gap", "method": {"name": "HSE06, without phonons or spin–orbit coupling, but for the values that name the coupling", "program": "dft", "known_error": "In our tests HSE06 closed several narrow gaps, of up to 0.3 eV, and an optical one of 0.75 eV. A zero can also be false where the real crystal has a lower symmetry."}, "notes": ["The calculation keeps the crystal's symmetry, so it could miss a gap that needs orbitals or charges to order, or atoms to pair.", "The remaining notes are on the crystal's structure and ground state.", "r²SCAN puts Cu's and Ag's filled d levels too high, so such a compound's gap is typically 0.6 to 1.1 eV too narrow, and can close."], "structure": {"cell": {"a": 6.94, "b": 4.085, "c": 6.969, "beta": 109.07}, "sites": [["Ag", "1a", 0, 0, 0], ["Bi", "1f", 0, 0.5, 0.5], ["Sn", "1e", 0.5, 0.5, 0], ["Sn", "1g", 0.5, 0, 0.5], ["S", "2m", 0.2417, 0, 0.7548], ["S", "2n", 0.2444, 0.5, 0.2461]], "relaxed_in": "r²SCAN", "starting_structure": "a calculated one from the Alexandria database"}, "values": {"band_gap_eV": 0.0, "band_gap_with_spin_orbit_eV": 0.0}, "ground_state": {"method": "r²SCAN", "program": "dft", "energy_above_hull_meV_per_atom": 86, "band_gap_eV": 0.0, "band_gap_with_spin_orbit_eV": 0.0, "magnetic_order": "none"}, "notes_on_the_results": {"notes": ["The valence and conduction bands overlap, by at least 0.16 eV.", "When HSE06 is made self-consistent with spin–orbit coupling, any gap is still under 0.05 eV.", "The remaining notes are on the crystal's structure and ground state.", "Spin–orbit coupling takes the ground state's density of states at the Fermi level from 0.06 to 0.09 per eV per atom."]}, "run_times": {"this_property": ["HSE06 single point with band energies (8 atoms, 80 k-points, bands at 10 k-points): 18 s on 16 vCPUs (Intel Xeon).", "HSE06 single point (8 atoms, 80 k-points): 14 s on 16 vCPUs (AMD EPYC).", "HSE06+SOC single point with band energies (8 atoms, 80 k-points, bands at 4 k-points): 1.9 min on 16 vCPUs (AMD EPYC).", "Together these used 38 vCPU-minutes."]}}